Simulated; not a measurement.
{"material": "amorphous SiO₂/largely crystalline HfO₂ with an oxide layer of 50% Ag and 50% Y, at 10.9×10¹⁴ cations/cm²", "family": "thinner and thicker dipole layers between amorphous silica and largely crystalline hafnia", "design": {"dopant": "Ag", "codopant": "Y", "share": 50, "cations": 12}, "added_cations_1e14_per_cm2": {"Ag": 5.44, "Y": 5.44}, "method": "Learned potentials made this structure. NEP89 quenched the two films, and PET-MAD relaxed them, and then, with every mass set to 25 u, melted the middle of the stack at 5000 K, held it at 3200 K for 4.5 ps, cooled it to 1400 K in 9 ps and then to 100 K, and relaxed it. r²SCAN at 500 eV (PAW, Γ point, dipole correction) then relaxed it for up to 12 steps, towards 0.12 eV/Å. Atoms tagged 0 stayed where the potentials put them, and those tagged 2 moved as one body. The undoped stacks' and crystalline oxides' values were calculated beforehand in the DFT code, with the same PAW files. A threshold shift is the vacuum step of a blank, which is the same stack with a layer of HfO₂, less this stack's. The blank's layer has as many cations as this one. What HSE06 adds to the blank is taken from a blank with eight. No cell was tested for whether bonds still join the silica to the hafnia.", "check_against_measurements": "At this dose the method failed its check. With La, Al and Y, mean shifts from the blank were 0.37 V off, where predicting no shift gives 0.29, though the three came out in the measured order. From the stack with no layer, which wasn't the check's zero, they were 0.20 V off. The measured values were interpolated or scaled from other doses, and the other elements and quantities are unchecked at this one. No measured shift was compared for Ag. Measured with Y alone, in other stacks: −0.14 V for 0.1 nm of its oxide, and −0.22 V for 0.7 nm (Zheng et al., IEEE Transactions on Electron Devices, 2022).", "limits": "There is no silicon channel, gate metal or fixed charge, and the layer was put at the interface by hand. The potentials have no explicit long-range electrostatics. PET-MAD's energies favour large dipoles more than r²SCAN's do, so it probably exaggerates differences between layers. The slab's free faces can set its gap. The melt's height is fixed by an assumed volume for each oxide, which the added thickness mostly repeats.", "note": "This is one small glass. Its step scatters from glass to glass by 0.6 to 1.2 V, depending on the layer, so only the mean of many is a prediction. A state's shares are as the DFT code divides it among the atoms, and another division would give other shares.", "zero_of_the_shifts": "The blank only adds HfO₂ to HfO₂, which should shift nothing, yet its vacuum step lies 0.41 ± 0.05 V from that of the stack with no layer, for an unknown cause. So the zero of these shifts is unsure by about that much, and those from the blank were mostly more negative than the measured ones.", "threshold_shift_of_all_cells_V": {"mean": -1.019, "standard_error": 0.088, "cells": 117, "mean_from_the_stack_with_no_layer": -0.579}, "r2SCAN": {"vacuum_step_hafnia_less_silica_eV": -0.956, "slab_gap_eV": 2.897, "highest_filled_state_shares": {"O": 0.51, "Si": 0.0, "Hf": 0.03, "Y": 0.0, "Ag": 0.46}, "lowest_empty_state_shares": {"O": 0.48, "Si": 0.05, "Hf": 0.03, "Y": 0.03, "Ag": 0.41}, "threshold_shift_V": -0.928, "largest_force_left_eV_per_angstrom": 0.509, "dopants": {"Ag": {"effective_coordination_number": 3.41, "oxygen_bond_angstrom": 2.307, "share_of_its_oxygens_on_Si": 0.47, "share_of_its_oxygens_on_Hf": 0.58}, "Y": {"effective_coordination_number": 5.76, "oxygen_bond_angstrom": 2.328, "share_of_its_oxygens_on_Si": 0.37, "share_of_its_oxygens_on_Hf": 0.7}}, "Si_O_Si_bridges": 42, "oxygens_on_one_Si": 12, "O_O_bonds": 0}, "structure_from_the_learned_potentials": {"cell_angstrom": [10.5, 10.5, 30.0], "elements": "O O O Si O O O Si Si Si O O O O Si O O O O O O O O O O Si Si O O O Si Si O Si O O Si O O O Si Si Si O Si O O Si O O O O O O O O Si O Si O O Si Si O Si O Si Si O Si O O O Hf O O Hf O O Hf O O O Hf O O Hf Hf Hf O O Hf Hf O O O Hf Hf O O O O O O O Hf O Hf Hf Hf O O O O O O O Hf O O Hf O O Hf O Hf O O O Hf Hf O Hf O O O O O O O O Hf Hf O O O O Y Ag Ag Ag Ag O Y Y O O Ag Ag O O Y O Y O O Y O", "tags": "100111011010110110000010100110101110001000001010011100100010110000110111221221111112122221112211212222122111121212221111221121111111212112222121111111111111111111111111", "positions_angstrom": [[6.547, 0.148, 15.155], [8.244, 7.063, 5.123], [1.873, 1.411, 6.943], [0.222, 5.231, 12.828], [1.731, 5.13, 12.17], [2.496, 6.305, 10.066], [1.326, 9.439, 7.212], [7.981, 5.116, 11.304], [0.139, 3.027, 9.366], [7.905, 9.722, 8.419], [6.774, 10.145, 12.455], [9.821, 8.393, 6.402], [9.543, 5.418, 11.7], [7.97, 4.088, 14.315], [4.308, 3.884, 6.332], [10.45, 2.271, 10.751], [3.747, 4.086, 10.554], [9.495, 9.501, 8.748], [7.973, 9.884, 5.208], [5.726, 4.216, 5.608], [7.394, 2.097, 5.476], [3.8, 10.243, 7.437], [5.814, 2.768, 13.599], [7.485, 3.846, 7.525], [7.593, 5.508, 9.72], [7.238, 3.66, 5.912], [0.405, 1.994, 6.692], [1.745, 3.394, 9.123], [7.645, 3.584, 11.742], [1.698, 5.361, 7.679], [5.614, 6.935, 12.346], [2.68, 9.256, 8.06], [2.309, 0.808, 14.141], [3.203, 10.379, 10.944], [0.166, 3.76, 13.589], [7.784, 0.582, 7.538], [1.443, 4.853, 6.148], [3.001, 4.612, 5.638], [4.217, 9.389, 16.555], [8.394, 4.509, 5.134], [8.338, 4.94, 8.383], [3.43, 1.327, 7.332], [1.965, 6.646, 8.618], [0.536, 7.417, 8.675], [6.125, 9.625, 11.087], [4.382, 4.26, 7.936], [9.635, 4.283, 9.188], [0.031, 8.687, 7.804], [7.431, 8.528, 7.38], [2.456, 9.7, 9.63], [2.575, 1.311, 11.334], [4.808, 10.472, 10.667], [0.649, 3.451, 6.055], [0.347, 5.81, 5.345], [7.183, 9.771, 9.837], [4.195, 2.248, 6.245], [9.213, 5.822, 5.66], [9.158, 5.789, 7.287], [7.346, 2.988, 13.265], [9.852, 1.128, 5.812], [4.231, 6.09, 12.102], [2.007, 9.84, 13.497], [8.248, 0.815, 5.984], [3.086, 7.684, 7.999], [8.273, 8.459, 5.965], [10.147, 2.132, 8.087], [3.049, 5.403, 11.275], [3.385, 3.456, 9.094], [3.798, 1.894, 8.804], [7.56, 0.054, 13.862], [3.016, 9.405, 12.26], [6.973, 6.055, 12.174], [9.234, 1.005, 22.601], [5.31, 9.842, 23.302], [9.919, 1.688, 18.759], [4.037, 2.699, 24.499], [5.51, 6.163, 22.989], [0.478, 10.083, 20.649], [9.532, 7.836, 22.046], [3.135, 4.947, 20.659], [5.102, 2.144, 20.694], [7.745, 2.367, 19.821], [5.839, 0.903, 18.37], [2.93, 7.725, 24.245], [8.399, 4.342, 17.1], [1.142, 4.375, 22.806], [5.404, 2.629, 22.959], [7.864, 0.963, 24.137], [0.472, 6.372, 22.789], [9.524, 7.878, 19.044], [2.988, 0.757, 18.629], [6.554, 0.83, 20.275], [2.69, 4.378, 24.108], [3.491, 9.68, 24.694], [9.079, 3.793, 22.228], [7.168, 7.0, 21.924], [0.072, 2.574, 23.066], [7.917, 7.818, 20.242], [6.109, 8.111, 23.791], [6.958, 5.95, 24.486], [3.896, 4.282, 22.463], [6.424, 4.348, 22.582], [5.667, 6.894, 16.768], [8.824, 9.484, 24.099], [1.236, 8.32, 23.336], [2.411, 5.181, 17.026], [2.879, 3.131, 19.951], [2.62, 9.374, 17.735], [9.572, 3.168, 20.208], [8.085, 7.584, 23.66], [5.734, 3.79, 18.05], [9.233, 2.632, 24.618], [6.057, 8.065, 19.194], [1.559, 2.708, 24.671], [1.66, 6.134, 24.55], [1.214, 0.716, 23.13], [5.468, 9.638, 21.232], [9.295, 5.936, 17.948], [8.125, 9.834, 20.322], [4.905, 6.069, 20.821], [10.321, 9.813, 22.537], [3.964, 7.752, 22.587], [3.022, 3.231, 17.202], [4.282, 2.439, 18.573], [6.248, 0.02, 24.876], [5.737, 5.76, 18.362], [3.656, 5.551, 18.741], [0.634, 2.362, 21.12], [10.196, 4.847, 19.467], [4.524, 8.081, 20.52], [9.784, 10.148, 18.812], [2.375, 7.372, 17.216], [7.996, 4.276, 23.984], [0.408, 5.142, 16.736], [6.527, 0.901, 22.572], [1.78, 6.294, 21.193], [8.897, 7.188, 16.411], [6.758, 2.715, 24.467], [9.388, 6.008, 23.996], [3.914, 0.903, 22.623], [4.115, 5.991, 24.508], [9.646, 4.069, 15.429], [2.789, 1.099, 24.27], [7.602, 6.032, 19.153], [3.203, 5.488, 15.364], [0.672, 9.733, 17.401], [8.193, 1.552, 13.453], [10.194, 8.22, 15.041], [7.265, 6.291, 14.982], [1.192, 2.037, 16.85], [4.294, 2.274, 12.296], [10.214, 9.875, 10.864], [8.215, 10.354, 17.608], [6.396, 9.281, 16.949], [2.308, 1.019, 20.694], [1.971, 8.649, 14.589], [0.511, 10.087, 12.852], [4.456, 0.96, 14.757], [1.168, 7.217, 19.245], [8.652, 9.442, 14.235], [10.45, 6.293, 13.996], [0.781, 1.822, 12.655], [5.692, 8.078, 11.196], [7.905, 2.123, 17.477], [5.542, 7.489, 13.845], [2.978, 8.833, 19.659], [3.855, 7.484, 15.267], [9.643, 2.244, 15.98]]}, "structure_after_r2SCAN": {"cell_angstrom": [10.5, 10.5, 30.0], "elements": "O O O Si O O O Si Si Si O O O O Si O O O O O O O O O O Si Si O O O Si Si O Si O O Si O O O Si Si Si O Si O O Si O O O O O O O O Si O Si O O Si Si O Si O Si Si O Si O O O Hf O O Hf O O Hf O O O Hf O O Hf Hf Hf O O Hf Hf O O O Hf Hf O O O O O O O Hf O Hf Hf Hf O O O O O O O Hf O O Hf O O Hf O Hf O O O Hf Hf O Hf O O O O O O O O Hf Hf O O O O Y Ag Ag Ag Ag O Y Y O O Ag Ag O O Y O Y O O Y O", "tags": "100111011010110110000010100110101110001000001010011100100010110000110111221221111112122221112211212222122111121212221111221121111111212112222121111111111111111111111111", "positions_angstrom": [[6.573, 0.392, 14.943], [8.244, 7.063, 5.123], [1.873, 1.411, 6.943], [0.261, 5.204, 12.709], [1.728, 5.038, 11.995], [2.57, 6.35, 10.048], [1.326, 9.439, 7.212], [7.995, 5.065, 11.178], [0.129, 3.011, 9.383], [7.905, 9.722, 8.419], [6.374, 10.079, 12.36], [9.821, 8.393, 6.402], [9.509, 5.404, 11.652], [7.965, 3.617, 13.968], [4.308, 3.884, 6.332], [10.393, 2.255, 10.752], [3.819, 4.12, 10.514], [9.495, 9.501, 8.748], [7.973, 9.884, 5.208], [5.726, 4.216, 5.608], [7.394, 2.097, 5.476], [3.8, 10.243, 7.437], [5.781, 2.559, 13.057], [7.485, 3.846, 7.525], [7.596, 5.601, 9.656], [7.238, 3.66, 5.912], [0.405, 1.994, 6.692], [1.745, 3.398, 9.159], [7.671, 3.488, 11.368], [1.698, 5.361, 7.679], [5.678, 6.882, 12.258], [2.68, 9.256, 8.06], [2.175, 0.709, 14.036], [3.046, 10.229, 10.923], [0.158, 3.704, 13.392], [7.784, 0.582, 7.538], [1.443, 4.853, 6.148], [3.001, 4.612, 5.638], [4.34, 8.746, 16.032], [8.394, 4.509, 5.134], [8.338, 4.94, 8.383], [3.43, 1.327, 7.332], [1.965, 6.646, 8.618], [0.536, 7.417, 8.675], [5.96, 9.515, 10.927], [4.382, 4.26, 7.936], [9.623, 4.277, 9.192], [0.031, 8.687, 7.804], [7.431, 8.528, 7.38], [2.284, 9.606, 9.61], [2.322, 1.1, 11.323], [4.611, 10.261, 10.456], [0.649, 3.451, 6.055], [0.347, 5.81, 5.345], [7.122, 9.764, 9.802], [4.195, 2.248, 6.245], [9.213, 5.822, 5.66], [9.158, 5.789, 7.287], [7.315, 2.717, 12.774], [9.852, 1.128, 5.812], [4.188, 6.121, 12.194], [1.96, 9.708, 13.499], [8.248, 0.815, 5.984], [3.086, 7.684, 7.999], [8.273, 8.459, 5.965], [10.147, 2.132, 8.087], [3.08, 5.396, 11.238], [3.388, 3.458, 9.087], [3.798, 1.894, 8.804], [7.385, -0.016, 13.588], [2.917, 9.232, 12.234], [6.929, 5.876, 12.115], [8.972, 0.434, 21.926], [5.049, 9.27, 22.627], [9.766, 1.077, 18.075], [3.775, 2.128, 23.824], [5.248, 5.591, 22.314], [0.262, 9.497, 19.996], [9.265, 7.267, 21.391], [2.856, 4.359, 20.015], [4.915, 1.641, 20.078], [7.58, 1.694, 19.191], [5.61, 0.433, 17.825], [2.668, 7.154, 23.571], [8.411, 3.577, 16.784], [0.88, 3.804, 22.131], [5.142, 2.058, 22.284], [7.602, 0.391, 23.462], [0.211, 5.8, 22.114], [9.357, 7.278, 18.524], [2.752, 0.264, 17.828], [6.335, 0.237, 19.667], [2.428, 3.807, 23.434], [3.229, 9.108, 24.019], [8.818, 3.208, 21.532], [6.908, 6.417, 21.266], [-0.19, 2.002, 22.391], [7.66, 7.243, 19.612], [5.848, 7.539, 23.116], [6.697, 5.378, 23.812], [3.634, 3.711, 21.788], [6.163, 3.776, 21.907], [5.457, 6.14, 16.165], [8.562, 8.912, 23.424], [0.974, 7.749, 22.661], [2.275, 4.663, 16.368], [2.625, 2.528, 19.3], [2.559, 8.895, 16.891], [9.355, 2.623, 19.478], [7.823, 7.013, 22.986], [5.625, 3.206, 17.449], [8.971, 2.061, 23.944], [5.809, 7.357, 18.604], [1.297, 2.137, 23.996], [1.399, 5.562, 23.875], [0.952, 0.145, 22.456], [5.226, 9.047, 20.556], [9.143, 5.452, 17.437], [7.919, 9.263, 19.71], [4.632, 5.478, 20.159], [10.06, 9.241, 21.863], [3.702, 7.181, 21.913], [3.006, 2.714, 16.469], [4.15, 1.914, 18.003], [5.986, -0.552, 24.202], [5.535, 5.163, 17.845], [3.457, 4.871, 18.103], [0.362, 1.781, 20.437], [10.045, 4.379, 18.941], [4.244, 7.519, 19.828], [9.569, 9.564, 18.217], [2.386, 6.791, 16.615], [7.734, 3.704, 23.309], [0.251, 4.724, 16.214], [6.265, 0.33, 21.898], [1.586, 5.769, 20.574], [8.545, 6.878, 15.972], [6.496, 2.143, 23.792], [9.127, 5.437, 23.322], [3.652, 0.332, 21.948], [3.853, 5.419, 23.833], [9.564, 3.402, 15.126], [2.528, 0.527, 23.595], [7.438, 5.429, 18.548], [3.017, 4.945, 14.677], [0.426, 9.023, 16.8], [8.187, 1.272, 12.875], [10.034, 8.154, 14.837], [7.092, 5.464, 14.762], [1.114, 1.519, 16.37], [3.991, 2.121, 12.196], [10.25, 9.306, 10.935], [7.996, 9.676, 17.005], [6.555, 8.434, 15.856], [2.026, 0.423, 19.948], [2.026, 8.584, 14.655], [0.384, 9.715, 12.953], [4.398, 1.439, 14.894], [1.076, 6.779, 18.6], [8.209, 9.153, 14.018], [10.682, 6.433, 13.71], [0.429, 1.561, 12.668], [5.713, 7.925, 11.026], [7.514, 1.408, 16.821], [5.686, 7.523, 13.728], [2.808, 8.42, 18.909], [3.731, 6.936, 14.714], [9.686, 1.517, 15.173]]}, "run_times": ["melt and quench of 2 cells with the learned potential PET-MAD, 64 runs (168 atoms): 2,908 to 5,626 s each on 4 vCPUs (AMD EPYC, Intel Xeon).", "r²SCAN relaxation, 120 runs (168 atoms): 112 to 866 s each on 16 vCPUs (AMD EPYC, Intel Xeon).", "HSE06 single point, 4 runs (168 atoms): 666 to 1,757 s each on 16 vCPUs (AMD EPYC, Intel Xeon)."]}